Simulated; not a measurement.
{"formula": "Rb2LiMnBr6", "space_group": "P-3m1", "property": "magnetic ground state among collinear orders", "method": {"name": "r²SCAN+U+rVV10 (U = 1.7 eV on Mn)", "program": "dft", "known_error": "On oxides and halides with a U in our tests, it told rightly whether a magnet has a net moment or is an antiferromagnet in 158 of 184, missed measured ordered moments by 0.3 μB on average, and gave an order to 10 of 11 that really have none. Its competing phases and elements may have used any of our builds. Put on one zero, their energies agreed within 0.13 meV per atom in nine of ten, but about one magnetic run in fifty ended in another state."}, "notes": ["The moments are spins alone, and a site's is that within a sphere whose radius is about 0.4 of its atom's shortest bond.", "The polarisation is averaged over about 0.1 eV."], "caution": "Some of these results are doubtful; see the notes after them.", "values": {"magnetic_order": "ferromagnetic", "kind_of_order_is_decided_in_this_method": false, "net_moment_μB_per_formula_unit": 4.0, "magnetisation_T": 0.16, "site_moments_μB": {"Mn": 4.16, "Br": -0.05}, "spin_polarisation_at_fermi_level_percent": 100, "whole_band_gap_of_the_insulating_spin_eV": 3.68, "list_of_orders": [{"order": "parallel spins", "energy_meV_per_magnetic_atom": 0}, {"order": "spins opposed in all of the Mn–Mn pairs at 6.34 Å and none at 7.27 Å", "energy_meV_per_magnetic_atom": 0.1}, {"order": "spins opposed in none of the Mn–Mn pairs at 6.34 Å and 1/3 at 7.27 Å", "energy_meV_per_magnetic_atom": 38}, {"order": "spins opposed in none of the Mn–Mn pairs at 6.34 Å and 2/3 at 7.27 Å", "energy_meV_per_magnetic_atom": 81}]}, "structure": {"cell": {"a": 7.272, "c": 6.34}, "sites": [["Rb", "2d", "1/3", "2/3", 0.2633], ["Li", "1a", 0, 0, 0], ["Mn", "1b", 0, 0, 0.5], ["Br", "6i", 0.1662, 0.8338, 0.7379]], "relaxed_in": "r²SCAN+U+rVV10 (U = 1.7 eV on Mn)", "starting_structure": "a calculated one, made by putting other elements into a structure from the Materials Project or the Crystallography Open Database and relaxing it with the learned potential PET-OMat"}, "ground_state": {"method": "r²SCAN+U+rVV10", "program": "dft", "energy_above_hull_meV_per_atom": 16}, "notes_on_the_results": {"notes": ["By their coarse meshes of k-points, the list's energies can be several meV off.", "The magnetic order is undecided, since the lowest states are too close to rank with confidence. One of them has opposed spins and no net moment, and the values are for another.", "No state is clearly lower than this one, of those found from seven collinear starts. The list's distances and energies, per Mn, are from rougher runs with fewer k-points, on the structure relaxed from parallel spins. With the full k-points, and relaxed only where that promised a gain, the best other state lies 0.2 meV per Mn lower. That is so slight that parallel spins are shown by convention. The list leaves out further states, from +81 up.", "The Mn ions lie on a symmetry axis and, by a rough count from the net moment, may have their d level partly filled. Uniform strains that split it led to no clearly lower state, but no run started from a Jahn–Teller distortion that alternates from ion to ion. So r²SCAN+U+rVV10 could have missed a gap that needs such a distortion, or an order of the orbitals or charges.", "The electrons with a U may settle in several states, and this is the lowest that a search found in this cell.", "It is a half-metal, with its gap in the minority spin.", "The crystal comes out as a metal with its U, which suits insulators: a U favours moments, and an order of charges or orbitals that would open a gap can be missed."]}}